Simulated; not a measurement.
{"film": "amorphous In–Ga–Zn oxide (In:Ga:Zn = 3:2:1)", "defect": "one F in place of an O", "series": "F atoms in place of O in amorphous In–Ga–Zn oxide (In:Ga:Zn = 3:2:1), from site to site", "method": "Plane-wave PAW DFT in our DFT code, at the one k-point (¼, ¼, ¼) and at the film's own fixed lattice. r²SCAN found the structures, with the middle of a smooth cutoff at 330 eV in the searches and then at 540 eV. HSE06, DD-PBE0 and HISS are single points at those structures, at 510 eV. DD-PBE0 has 1/ε∞ = 0.267 of exact exchange, by the film's calculated ε∞, and HISS is a double range-separated hybrid. An even number of electrons was relaxed without spin, and then tested for a lower magnetic state in r²SCAN, but not in the hybrids. \"HSE06, relaxed\" is no single point, but has each structure converged again in HSE06. At each charge DFT relaxed starting structures about the site. Where a first round of those gave a form of the wanted sort, with an even number of electrons, a learned potential proposed more. The lowest form of that sort was taken, which needn't be the lowest in the cell. Where hops were searched, it then settled, step by step, into any lower minimum that it reaches with its charge kept, either over less than 0.2 eV or, if that minimum is no hop away, by a way no higher than its lowest hop. The film wasn't annealed about it. At +1 it's the ion F⁻ at the chosen O's site, or within 2.5 Å of it. At −1, r²SCAN searched for a form that traps two further electrons on metals, of which one lies within 4.2 Å of that site or of the ion. Where there is none, or the level (+1/−1) lies over the conduction edge, it's a shallow donor as far as this search shows, and any such trap is at most metastable. Its starts had the ion at or beside its site, so that form and level are for an ion that has had no time to diffuse away. Parting into a neutral vacancy and a distant ion is often lower, and is estimated apart, where both were calculated. That adds the vacancy's formation energy to that of the added ion that is its cell's lowest in r²SCAN, with no interaction or barrier. Charge 0 wasn't searched, since all three traps of one electron that we tested gave it to the band in a larger cell. A formation energy has the Fermi level at the same method's conduction edge, counts F from ½F₂ and O from ½O₂ at rest, and has Kumagai and Oba's correction for a charge's images. A level (q/q′) is the Fermi level at which those charges' lowest forms tie. Unless they say otherwise, levels are counted from the same method's conduction edge in the perfect cell, with its atoms at rest, so a positive one is in the band. The valence edge is that cell's highest filled level, and a level under it means that the holes would rather be in the band. Two charges' forms may lie at different places, and what is calculated from both then includes the energy of that move. The edges are from a 2×2×2 mesh through Γ. Electrons that spread over more than a quarter of the atoms are the band's, and give no value. Atoms' charges and spins, lengths and harmonic wavenumbers are r²SCAN's, the last with all but the defect's own atoms held. A free energy adds the ideal gases, those atoms' modes and an O₂'s spin states, less the chosen O's three modes for each O of the film that those atoms include or replace, and no other change in the film's vibrations or edges. To see whether the glass itself had relaxed, each of r²SCAN's forms was undone and relaxed, which can miss a gain. A form one hop away wasn't, and may include one. It's the end of a hop that was recorded, and others may end lower. In, Ga and Zn count as bonded to O, F or N within 2.65, 2.35 and 2.5 Å, and to Cl within 0.35 more. Two anions are bonded within 2.1 Å, or 2.3 with Cl. A metal's count of O leaves out an added O₂. Its bond to O is broken or made if it passes that length by 0.15 Å on both sides. Coordinates are in Å from the middle of the defect's anions, or from the O that has most of a lone hole, as are a form's distances to the chosen site and to other forms. The film's change leaves out any atom that is added or taken out, with its bonds.", "film's_making": "The film is modelled by 8 cubic, periodic and stoichiometric cells of 174 atoms, with no surface and no hydrogen of their own. A learned potential cooled each from a melt, at 10 K/ps from 1,900 to 700 K, at no pressure. r²SCAN relaxed the cells to zero pressure, though a cube keeps a shear stress of about 1 GPa, and aged them: it put a vacancy (neutral, and +2) or a proton at each O, or a hydride beside each metal atom, relaxed, undid that and relaxed again, and kept any form that was over 0.04 eV lower with no O–O or metal–metal bond. A wider search can still find lower ones. A sputtered or ALD film isn't made so, and its structure may differ.", "known_errors": "At 30 sites of ten such defects in three compositions, r²SCAN's search was repeated with up to twice the starts and other random shakes. Of their 55 forms, 51 kept their energy within 0.05 eV. The other four differed by 0.3 to 0.5 eV (20 to 35% of r²SCAN's mean gap), two each way, so a search can miss a lower form. The two that fell were among the five traps beside F or Cl, so the level (+1/−1) may well be too high, there by 0.15 eV. In cells four times as large, relaxed again in r²SCAN at the lower cutoff and with no new search, 55 formation energies moved by 0.13 eV, and 39 levels by 0.12 (root mean squares; both about 9% of that gap). Those of charged added O, of two holes and of two trapped electrons moved by up to 0.5. At the same structures, 16 r²SCAN levels differed in VASP by 0.04 eV, and 47 formation energies by 0.08 (root mean squares; 3 and 6% of that gap). From each method's conduction edge, 27 two-electron levels of added O, and of N, F or Cl in an O's place, lay on average 0.60 eV higher in r²SCAN than in the RPA with G₀W₀'s edge, and 0.42 higher in HSE06 (20 and 14% of G₀W₀'s gap). DD-PBE0's and HISS's differed from the RPA's by 2 and 4% of it (root mean squares).", "lab_check": "No energy or level of this defect in an amorphous film was compared with a measurement, so those and their trends with composition are unchecked. In crystals, the enthalpies of making ZnF₂ and GaF₃ from their metals' oxides and F₂, with O₂ given off, were compared with measured ones, at 298 K and with r²SCAN's harmonic modes. HSE06's were 2.5% off (0.05 eV for each F; a root mean square), within our bar of 0.2 eV, r²SCAN's and DD-PBE0's 3%, and HISS's 6%. In crystalline In₂O₃ and ZnO, r²SCAN's search found no form that traps further electrons. That agrees with measured films of In₂O₃ and (Mg,Zn)O, in which F is a shallow donor, though most of their F gives no carrier. HSE06's gap of amorphous InGaZnO₄ is 21% under measured ones, and DD-PBE0's and HISS's are 8 to 9% over.", "cell": {"atoms": "In36 Ga24 Zn12 O102", "side_Å": 13.08, "film's_density_g/cm³": 6.15}, "site": "cell 8, site 126 (InGa2), an O that was chosen at random, apart from its cell's others", "that_O_in_the_perfect_film": {"its_metals_(and_how_many_O_each_has)": "Ga at 1.86 Å (4 O), Ga at 1.95 Å (5 O), In at 2.15 Å (6 O)", "Bader_charge_e": -1.3, "electron's_potential_energy_over_the_mean_at_O_eV": -0.34, "atoms_within_3.5_Å_of_it_xyz": "O 0.00 0.00 0.00; Ga 0.01 0.73 -1.71; Ga -1.29 0.31 1.43; In 1.14 -1.71 0.63; O -0.58 -1.63 2.16; O -1.86 1.96 0.72; O -1.26 -0.17 -2.68; O 2.73 -1.21 -0.76; O 2.08 -0.56 2.23; Ga 2.37 1.25 1.68; O -2.94 -0.48 1.07; O 0.88 2.20 2.16; O 2.66 1.80 -0.02; O 1.54 0.40 -2.88; O -0.04 2.39 -2.50"}, "cell's_gap_eV": {"r²SCAN": 1.42, "HSE06": 2.54, "DD-PBE0": 3.39, "HISS": 3.45, "HSE06, relaxed": 2.6}, "calculated_static_permittivity_in_the_correction": 14.0, "charges": [{"charge": "+1", "starting_structures": "35", "it_is": "a fluoride ion", "its_anions": [{"atom": "F", "its_metals_(and_how_many_O_each_has)": "Ga at 1.91 Å (4 O), In at 2.15 Å (5 O)", "Bader_charge_e": -0.76}], "from_the_chosen_site_Å": 0.35, "film's_change": {"furthest_move": "Zn by 1.93 Å", "move_over_0.5_Å": "2 Zn, 1 Ga, 1 In and 3 O", "bonds_broken": "2 In–O and 3 Zn–O", "bonds_made": "2 In–O, 1 Ga–O and 2 Zn–O"}, "atoms_within_3.5_Å_xyz": "F 0.00 0.00 0.00; Ga -1.37 0.38 1.27; In 1.23 -1.72 0.40; O -0.52 -1.62 1.94; O -1.88 2.00 0.50; O 2.15 -0.52 1.98; O 0.89 2.24 1.85; O -2.95 -0.44 0.79; Ga 2.40 1.30 1.47; O 2.76 -1.21 -1.02; O 2.71 1.76 -0.24; O -1.07 0.79 3.08; O -1.10 0.04 -3.29", "its_own_atoms'_wavenumbers_cm⁻¹": [406, 351, 152], "formation_energy_eV": {"r²SCAN": -1.19, "HSE06": -1.11, "DD-PBE0": -0.79, "HISS": -1.04, "HSE06, relaxed": -1.06}, "of_which_the_images'_correction_in_r²SCAN_eV": 0.08, "to_add_for_a_free_energy_eV": {"against": "1 bar of F₂ and 0.2 bar of O₂"}}, {"charge": "−1", "starting_structures": "46, of which 20 shared their charge with a band, or had no bond to hold it", "it_is": "a fluoride ion, with two electrons trapped near it", "its_anions": [{"atom": "F", "its_metals_(and_how_many_O_each_has)": "Ga at 2.03 Å (4 O), In at 2.27 Å (4 O), In at 2.45 Å (3 O)", "Bader_charge_e": -0.81}], "trapped_electrons": {"of_the_highest_filled_level": "Ga with 3 O has 22% (and gains 0.67 e), In with 3 O has 17% (and gains 0.51 e)", "closest_of_those_metals": "Ga–In at 2.68 Å, against 3.57 in the perfect film"}, "from_the_chosen_site_Å": 1.79, "film's_change": {"furthest_move": "In by 1.02 Å", "move_over_0.5_Å": "1 In, 5 O and 1 Ga", "bonds_broken": "5 In–O", "bonds_made": "2 In–O and 1 Zn–O"}, "atoms_within_3.5_Å_xyz": "F 0.00 0.00 0.00; Ga -0.41 0.97 1.74; In -1.51 -1.14 -1.25; In 2.44 -0.14 -0.12; O 0.43 -0.74 2.45; O -2.18 0.40 1.55; O -0.53 2.59 0.81; O -2.02 -2.08 0.51; O 0.12 -1.86 -2.31; O 0.38 0.82 -2.85; O -2.37 0.71 -1.68; Ga 1.72 1.69 -1.93; In -2.23 2.37 -0.35; Ga -2.03 -1.34 2.35; O 2.49 -2.28 -0.76", "its_own_atoms'_wavenumbers_cm⁻¹": [318, 259, 200], "trapped_electrons'_Kohn–Sham_level_from_the_conduction_edge_eV": {"r²SCAN": -0.75, "HSE06": -1.39, "DD-PBE0": -2.19, "HISS": -1.99, "HSE06, relaxed": -1.47}, "formation_energy_eV": {"r²SCAN": 1.07, "HSE06": 0.85, "DD-PBE0": 0.47, "HISS": 0.45, "HSE06, relaxed": 0.81}, "of_which_the_images'_correction_in_r²SCAN_eV": 0.06, "to_add_for_a_free_energy_eV": {"against": "1 bar of F₂ and 0.2 bar of O₂"}}], "between_the_charges'_forms_in_r²SCAN_Å": {"+1 and −1": 1.7}, "levels_from_the_conduction_edge_eV": {"(+1/−1)": {"r²SCAN": 1.13, "HSE06": 0.98, "DD-PBE0": 0.63, "HISS": 0.74, "HSE06, relaxed": 0.94}}, "stablest_of_these_charges_at_the_conduction_edge,_before_any_hop": {"r²SCAN": "+1", "HSE06": "+1", "DD-PBE0": "+1", "HISS": "+1", "HSE06, relaxed": "+1"}, "those_methods_agree_on_it": true, "formation_energy_of_this_site's_bare_vacancy,_before_any_settling_elsewhere,_by_charge_eV": {"+2": {"r²SCAN": 3.38, "HSE06": 3.45, "DD-PBE0": 4.17, "HISS": 4.18, "HSE06, relaxed": 3.52}, "0": {"r²SCAN": 4.25, "HSE06": 4.08, "DD-PBE0": 4.11, "HISS": 4.46, "HSE06, relaxed": 4.05}}, "energy_of_filling_it_from_½F₂,_with_electrons_at_the_conduction_edge_eV": {"from charge 0 to +1": {"r²SCAN": -5.44, "HSE06": -5.19, "DD-PBE0": -4.9, "HISS": -5.5, "HSE06, relaxed": -5.11}, "from charge +2 to +1": {"r²SCAN": -4.57, "HSE06": -4.56, "DD-PBE0": -4.96, "HISS": -5.22, "HSE06, relaxed": -4.59}}, "if_it_parts_into_that_vacancy_and_a_distant_ion": {"added_ions_compared_in_this_cell": 2, "formation_energy_of_the_lowest_at_−1_eV": {"r²SCAN": -3.33, "HSE06": -3.34, "DD-PBE0": -3.75, "HISS": -4.06, "HSE06, relaxed": -3.37}, "its_sum_with_the_neutral_vacancy's_eV": {"r²SCAN": 0.92, "HSE06": 0.74, "DD-PBE0": 0.36, "HISS": 0.39, "HSE06, relaxed": 0.68}, "that_sum_over_the_searched_form_at_−1_eV": {"r²SCAN": -0.15, "HSE06": -0.11, "DD-PBE0": -0.11, "HISS": -0.06, "HSE06, relaxed": -0.13}, "level_(+1/−1)_with_that_sum,_from_the_conduction_edge_eV": {"r²SCAN": 1.05, "HSE06": 0.92, "DD-PBE0": 0.58, "HISS": 0.72, "HSE06, relaxed": 0.87}}, "notes": ["At charge +1, this is the form into which it settled while its hops were searched, 0.08 eV under the first search's lowest in r²SCAN. ", "At charge +1, the film doesn't go back once the defect is undone, but in r²SCAN stays 0.50 eV over where it began.", "In r²SCAN, HSE06, DD-PBE0, HISS and relaxed HSE06 it's a shallow donor here, unless the ion can leave its site behind, and this form at −1 is at most metastable."], "note_on_the_runs": "A run of rough relaxations has up to four, with the time of all and the steps of the longest.", "run_times": ["rough r²SCAN relaxations of a search, in our DFT code, 47 runs (174 atoms): 110 to 5,368 s each on 4 vCPUs (AMD EPYC, AMD EPYC 9755, Intel Xeon).", "relaxations with a learned potential, and not DFT (174 atoms): 9 s on one shared H100.", "r²SCAN relaxation and single point, in our DFT code, 6 runs (174 atoms): 216 to 742 s each on 8 vCPUs (AMD EPYC, Intel Xeon).", "single points in HSE06, DD-PBE0, HISS, with the search for lower states, in our DFT code, 4 runs (174 atoms): 40 to 57 s each on one H100.", "HSE06 relaxation and single point, in our DFT code, 4 runs (174 atoms): 24 to 33 s each on one H100.", "r²SCAN force constants by finite differences, in our DFT code, 4 runs (174 atoms): 260 to 468 s each on 8 vCPUs (AMD EPYC 9755, Intel Xeon).", "the molecule F₂ in each method, with its modes, in our DFT code (2 atoms): 270 s on 8 vCPUs (AMD EPYC).", "the molecule O₂ in each method, in our DFT code (2 atoms): 291 s on 8 vCPUs (AMD EPYC).", "single points in r²SCAN, HSE06, DD-PBE0, HISS, with the search for lower states, in our DFT code (174 atoms): 135 s on one H100.", "single points in HSE06, with the search for lower states, in our DFT code (174 atoms): 41 s on one H100."]}